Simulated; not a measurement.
{"formula": "Rb4Ba2SnP4", "space_group": "Cc", "property": "Mössbauer parameters", "of": {"nucleus": "119Sn"}, "method": {"name": "r²SCAN+rVV10", "program": "dft", "known_error": "In our tests its isomer shifts missed 27 measured ones by 0.12 mm/s on average, and its splittings were typically a quarter off, and too large for tin(II)."}, "notes": ["The parameters are for atoms at rest. Velocities are for the γ ray of 23.87 keV. The splitting has the sign of eQVzz, for the excited level's tabulated quadrupole moment Q of −132 mb (Stone, IAEA, INDC(NDS)-0833, 2021).", "The isomer shift is against CaSnO₃ or SnO₂, from the density at the nucleus by a straight line that is fitted to the measured shifts of 27 sites. How well it ranks similar crystals hasn't been tested.", "Spin–orbit coupling is left out, which can move the gradients at and beside Sn. In our tests it moved some heavy elements' by next to nothing, and Bi's in Bi₂Se₃ by over half."], "caution": "The crystal's structure or ground state is in some doubt; see the notes after the results.", "structure": {"cell": {"a": 10.599, "b": 18.192, "c": 7.834, "beta": 93.37}, "sites": [["Rb", "4a", 0, 0.0703, 0], ["Rb", "4a", 0.0174, 0.2638, 0.8472], ["Rb", "4a", 0.0947, 0.4276, 0.5671], ["Rb", "4a", 0.3001, 0.3531, 0.0405], ["Ba", "4a", 0.0995, 0.2344, 0.3407], ["Ba", "4a", 0.3071, 0.0258, 0.3553], ["Sn", "4a", 0.3024, 0.1654, 0.7347], ["P", "4a", 0.1086, 0.0969, 0.602], ["P", "4a", 0.2924, 0.1565, 0.0627], ["P", "4a", 0.3084, 0.2973, 0.6318], ["P", "4a", 0.5024, 0.0974, 0.6519]], "relaxed_in": "r²SCAN+rVV10", "starting_structure": "a guess, made by putting other elements into another crystal's structure, and relaxing or resizing it with learned potentials"}, "values": {"sites": {"Sn": {"isomer_shift_mm_per_s": 1.52, "quadrupole_splitting_mm_per_s": 0.31, "Vzz_1e21_V_per_m2": -3.42, "asymmetry": 0.72, "Vzz_axis": "towards a neighbouring P"}}}, "ground_state": {"method": "r²SCAN+rVV10", "program": "dft", "energy_above_hull_meV_per_atom": 0, "magnetic_order": "none"}, "notes_on_the_results": {"notes": ["By Löwdin's projections, Sn's valence shell holds 1.20 s and 2.34 p electrons, of which the p orbital along the axis of Vzz holds 0.78 electrons, and the two across it 0.78 each on average. These counts move charge from anions to cations, so they compare only between sites with like neighbours, and to about 0.03 electron. In our tests an imbalance of under 0.2 electron followed the gradient poorly. In a few test crystals an s electron was worth about +3.6 mm/s of shift, and a p electron −0.4.", "The remaining notes are on the crystal's structure and ground state.", "At its size, the gap in r²SCAN+rVV10 is typically 20 to 40% too narrow, by our tests, and can be under half the real one."]}, "run_times": {"this_property": ["r²SCAN+rVV10 single point with electric field gradients (22 atoms, 48 k-points): 42 s on 16 vCPUs (Intel Xeon).", "r²SCAN+rVV10 single point (22 atoms, 48 k-points): 22 s on 16 vCPUs (AMD EPYC).", "Together these used 17 vCPU-minutes."]}}